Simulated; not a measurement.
{"formula": "Ti5Si", "space_group": "R32", "property": "dilute substitutional solute", "of": {"solute": "Zr"}, "method": {"name": "r²SCAN supercell, relaxed in a fixed cell and corrected for its strain", "program": "dft", "known_error": "In pure non-magnetic metals, plain r²SCAN missed 22 measured heats of solution by 0.13 eV on average and up to 0.5, 32 changes of volume by 0.6 Å³ and up to 3.8, with transition metals' the worst, and 18 bindings with a vacancy by 0.07 eV and up to 0.2, and all three heats at saturation were 0.3 to 0.7 eV too high; no compound was checked."}, "notes": ["One atom of Zr took the place of one of Ti or Si in a supercell of 48 atoms that repeats every 10.1 Å, and the atoms were relaxed in the fixed cell. Each of three unlike sites was calculated.", "An element's sites are numbered in the order in which the structure lists them."], "values": {"replaces": "Ti", "site": ["Ti", "6c", 0, 0, 0.1511], "heat_of_solution_from_its_element_eV": 0.14, "chemical_potential_of_the_replaced_atom_for_that_heat_from_its_element_eV": 0.0, "heat_of_solution_at_saturation_eV": 0.53, "change_of_volume_Å3_per_solute_atom": 6.2}, "structure": {"cell": {"a": 5.033, "c": 13.266}, "sites": [["Ti", "6c", 0, 0, 0.1511], ["Ti", "9d", 0.6038, 0, 0], ["Si", "3b", 0, 0, 0.5]], "relaxed_in": "r²SCAN", "starting_structure": "a calculated one from the Materials Project"}, "ground_state": {"method": "r²SCAN", "program": "dft", "energy_above_hull_meV_per_atom": 53, "magnetic_order": "none"}, "notes_on_the_results": {"notes": ["Its heat of solution on Ti1 is 0.14 eV, counted from ω-Zr (space group P6/mmm, lower in r²SCAN than its usual form). By these energies the host lies above a mixture of other phases, and so can't grow in equilibrium. The conditions that those would set stand in for its growth, with a chemical potential, counted from the element at 0 K, of 0.00 eV for Ti. The heat would be 0.52 eV on Si and 0.55 eV on Ti2. At saturation the heat on Ti1 is 0.53 eV, with chemical potentials, counted from the elements at 0 K, of −0.38 eV for Zr and 0.00 eV for Ti, in equilibrium with solid Ti₂Si (structure by analogy) and solid ZrTiSi from OQMD. That heat depends on how stable solid Ti₂Si and solid ZrTiSi really are, for which only a predicted structure was used. The higher the heat at saturation, the less dissolves. The host lies 53 meV per atom above its competing phases of other formulas, and is taken as level with them for the chemical potentials, which is a convention: setting them by the host and some of those phases could move a heat by many times that much.", "With the Zr on Ti1, relaxing moves the nearest atoms: 9 Ti by 0.05 Å outwards on average; 3 Si by 0.03 Å outwards. The Zr ends 0.04 Å off the site, and as nearest neighbours has 9 Ti at 2.86 to 3.00 Å and 3 Si at 2.94 Å. By the cell's stress and the host's bulk modulus, each atom of Zr would swell the crystal by 6.2 Å³, or 38% of a mean atom's volume. For the fixed cell's strain, 0.01 eV has been taken off its energy there. The Zr has next to no moment.", "On Si the Zr would change the volume by +13.0 Å³, and has 12 Ti at 2.80 to 3.02 Å. On Ti2 it would change the volume by +6.5 Å³, and has 8 Ti at 2.73 to 2.93 Å and 2 Si at 2.77 Å.", "No site between the atoms was calculated. Each cell was relaxed again after the Zr had been pushed 0.3 Å off its place, so that no symmetry could hold it. That gained no more than 0.02 eV. A lower form may still have been missed. Zero-point motion and the entropy of vibrations are left out."]}, "run_times": {"this_property": ["Choice of a supercell: 3 s on 16 vCPUs (AMD EPYC).", "r²SCAN single point, 3 runs (6 atoms, 12×12×12 k-mesh): 28 to 46 s each on 4 vCPUs (Intel Xeon), summing to 1.7 min.", "r²SCAN single point, 6 runs (48 atoms): from 42 s (25 k-points, spin-polarised) to 3.5 min (6×6×6 k-mesh) on 16 vCPUs (Intel Xeon), summing to 11 min.", "r²SCAN relaxation in a fixed cell, 9 runs (48 atoms, 25 k-points): from 35 s (5 steps) to 2.8 min (6 steps) on 16 vCPUs, summing to 12 min.", "Together these used 6.2 vCPU-hours.", "Its runs, timed or not, include those on the perfect crystal, but not any shared ones behind its elements' energies and its competing phases."]}}